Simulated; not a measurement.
{"formula": "Ni6PdPt12", "space_group": "R-3", "property": "electric field gradients and quadrupole couplings", "method": {"name": "r²SCAN", "program": "our DFT code", "known_error": "These runs use our DFT code's usual PAW data, as the ground state did."}, "notes": ["The gradients are for atoms at rest. Vzz is the tensor's principal value of largest size. A coupling is the size of eQVzz/h, for the isotope's tabulated quadrupole moment Q (Stone, IAEA, INDC(NDS)-0833, 2021). A site's number counts its element's sites in the structure's order.", "Spin–orbit coupling is left out, which can move the gradients at and beside Pt. In our tests it moved some heavy elements' by next to nothing, and Bi's in Bi₂Se₃ by over half.", "The gradients are those of the magnetic state, whose order, uneven filling of the orbitals or slight distortion can give a site a gradient or an asymmetry that the structure's symmetry forbids. Where it makes a site's atoms differ, the largest is given. An NQR line leaves out the hyperfine field of that order, which would split it.", "The remaining notes are on the crystal's structure and ground state.", "r²SCAN can give a metal moments that are too large, or that the real one lacks, and can choose the wrong order."], "caution": "Some of these results are doubtful; see the notes after them.", "values": {"sites": {"Ni": {"Vzz_1e21_V_per_m2": -2.85, "asymmetry": 0.47, "isotope": "61Ni", "quadrupole_coupling_size_MHz": 11.1, "highest_NQR_line_MHz": 5.78}, "Pd": {"Vzz_1e21_V_per_m2": -1.17, "asymmetry": 0.0, "isotope": "105Pd", "quadrupole_coupling_size_MHz": 18.6, "highest_NQR_line_MHz": 5.59}, "Pt1": {"Vzz_1e21_V_per_m2": 3.68, "asymmetry": 0.65, "Vzz_axis": "at 45° to its shortest bond (to Ni)"}, "Pt2": {"Vzz_1e21_V_per_m2": 3.49, "asymmetry": 0.55, "Vzz_axis": "at 66° to its shortest bond (to Pt)"}}}, "structure": {"cell": {"a": 11.784, "c": 6.657}, "sites": [["Ni", "18f", 0.0343, 0.281, 0.3331], ["Pd", "3a", 0, 0, 0], ["Pt", "18f", 0.0119, 0.1423, 0.6628], ["Pt", "18f", 0.0654, 0.5618, 0.6692]], "relaxed_in": "r²SCAN", "starting_structure": "a calculated one from the Alexandria database"}, "ground_state": {"method": "r²SCAN", "program": "our DFT code", "energy_above_hull_meV_per_atom": 44, "magnetic_order": "ferromagnetic"}, "notes_on_the_results": {"notes": ["By Löwdin's projections in our DFT code, Pt1's d orbitals hold 8.99 electrons, and dxy + dx²−y² − (dxz + dyz)/2 − dz² is −0.05, with z along the axis of Vzz; Pt2's d orbitals hold 9.01 electrons, and dxy + dx²−y² − (dxz + dyz)/2 − dz² is −0.07, with z along the axis of Vzz. These counts move charge from anions to cations, so they compare only between sites with like neighbours, and to about 0.03 electron. A positive imbalance makes Vzz more positive, but uneven p orbitals, which aren't counted, often outweigh it.", "The gradient at Pd, Pt1 and Pt2 is what is left of large parts that cancel. In our repeats of gradients over 0.3 × 10²¹ V/m² that passed our other checks, our DFT code's and VASP's sizes differed by over a quarter at 3 of 36 sites of Pd.", "The gradient at Ni is less sure than the known error says. In our repeats of gradients over 0.3 × 10²¹ V/m² that passed our other checks, our DFT code's and VASP's sizes differed by over a quarter at 17 of 48 sites of Ni, against 4% of the sites of most other elements.", "At Ni and Pd, a coarser mesh of k-points may change the gradient by up to a quarter, or by 0.04 × 10²¹ V/m² where it is small.", "We haven't compared a gradient at Pt1 and Pt2 with measurement, so the known error doesn't cover it."]}, "run_times": {"this_property": ["Our DFT code, r²SCAN single point with electric field gradients (19 atoms, 864 k-points, spin-polarised): 9.6 min on 16 vCPUs (Intel Xeon).", "Our DFT code, r²SCAN single point with electric field gradients on a coarser k-mesh as a check (19 atoms, 392 k-points, spin-polarised): 5.5 min on 16 vCPUs (Intel Xeon).", "Our DFT code, r²SCAN single point (19 atoms, 392 k-points, spin-polarised): 4.3 min on 16 vCPUs (Intel Xeon).", "Together these used 5.1 vCPU-hours."]}}